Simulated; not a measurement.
{"formula": "Rb3As", "space_group": "P6_3/mmc", "property": "Seebeck coefficient against doping and temperature", "of": {"carriers": "holes"}, "method": {"name": "Boltzmann equation at a constant relaxation time, on r²SCAN's bands with spin–orbit coupling and without rVV10", "program": "The DFT code and BoltzTraP2 26.3.1", "known_error": "In our tests on 18 doped crystals with gaps under 1 eV in r²SCAN, it missed 76 measured coefficients by 24 μV/K in the median, and nine in ten by under 100. Our checks add no k-points between the lines that a note describes, so a value can occasionally be off by several times what they show, above all where many bands cross near an edge, as in a supercell."}, "notes": ["The undoped values hang on the gap, and the coefficient above all on the assumption that electrons and holes have the same relaxation time.", "Each mass is that of one parabolic band with as many holes and the same conductivity or Seebeck coefficient. Those are of the holes alone, and count the undoped crystal's own among them.", "The values without an axis are for grains of all orientations side by side.", "While one sign of carrier conducts, the coefficient depends on how the relaxation time changes with energy, and not on its length. The second set of values has scattering in proportion to the density of states, which in doped crystals missed measurements by more, nearly always falling short, and sometimes had the wrong sign.", "Doping only moves the Fermi level in the static crystal's bands, which is crude at 10²¹ per cm³. Phonon drag and polarons are left out, and whether the crystal can be so doped or so heated isn't calculated."], "caution": "Some of these results are doubtful; see the notes after them.", "values": {"net_doping_per_cm3": [1e+18, 1e+19, 1e+20, 1e+21], "seebeck_coefficient_microvolt_per_K": {"300 K": [-120, 458, 310, 133], "600 K": [-147, -135, 206, 185], "900 K": [-126, -126, -69, 185]}, "seebeck_coefficient_with_scattering_by_density_of_states_microvolt_per_K": {"300 K": [-326, -420, 144, 68], "600 K": [-119, -144, -259, -150], "900 K": [-83, -90, -140, -261]}, "seebeck_coefficient_by_axis_microvolt_per_K": {"a": {"300 K": [-62, 459, 298, 120], "600 K": [-145, -128, 216, 172], "900 K": [-127, -127, -65, 177]}, "c": {"300 K": [-215, 456, 347, 166], "600 K": [-150, -145, 185, 211], "900 K": [-124, -125, -76, 200]}}, "conductivity_over_relaxation_time_1e18_per_ohm_m_s": {"300 K": [0.048, 0.1, 0.95, 7.5], "600 K": [1.3, 0.95, 0.75, 4.9], "900 K": [3.5, 3.2, 1.9, 3.8]}, "conductivity_over_relaxation_time_by_axis_1e18_per_ohm_m_s": {"a": {"300 K": [0.045, 0.12, 1.1, 8.1], "600 K": [1.1, 0.85, 0.75, 4.9], "900 K": [3.2, 2.9, 1.8, 3.7]}, "c": {"300 K": [0.055, 0.074, 0.68, 6.3], "600 K": [1.5, 1.1, 0.76, 4.9], "900 K": [4.2, 3.8, 2.3, 4.2]}}, "undoped_seebeck_coefficient_microvolt_per_K": {"300 K": -254, "600 K": -147, "900 K": -126}, "undoped_seebeck_coefficient_with_scattering_by_density_of_states_microvolt_per_K": {"300 K": -256, "600 K": -116, "900 K": -83}, "undoped_seebeck_coefficient_by_axis_microvolt_per_K": {"a": {"300 K": -239, "600 K": -146, "900 K": -127}, "c": {"300 K": -276, "600 K": -149, "900 K": -124}}, "undoped_conductivity_over_relaxation_time_1e18_per_ohm_m_s": {"300 K": 0.089, "600 K": 1.3, "900 K": 3.6}, "undoped_conductivity_over_relaxation_time_by_axis_1e18_per_ohm_m_s": {"a": {"300 K": 0.078, "600 K": 1.2, "900 K": 3.2}, "c": {"300 K": 0.11, "600 K": 1.6, "900 K": 4.2}}, "undoped_carriers_of_each_sign_per_cm3": {"300 K": 4.8e+17, "600 K": 8.9e+18, "900 K": 3e+19}, "fermi_level_below_the_valence_band_top_eV": {"300 K": [-0.15, -0.09, -0.03, 0.04], "600 K": [-0.25, -0.23, -0.13, 0.0], "900 K": [-0.34, -0.33, -0.24, -0.06]}, "conductivity_mass_in_electron_masses": {"300 K": [2.9, 2.9, 3.0, 3.8], "600 K": [5.0, 5.0, 5.0, 5.7], "900 K": [7.1, 7.1, 7.1, 7.8]}, "seebeck_mass_in_electron_masses": {"300 K": [5.1, 5.1, 5.1, 5.1], "600 K": [4.6, 4.6, 4.5, 4.3], "900 K": [4.0, 4.0, 3.9, 3.7]}, "highest_power_factor_over_relaxation_time_1e10_W_per_m_K2_s": {"300 K": 14, "600 K": 17, "900 K": 13}, "doping_at_that_power_factor_per_cm3": {"300 K": 6e+20, "600 K": 1e+21, "900 K": 1e+21}, "seebeck_coefficient_at_that_power_factor_microvolt_per_K": {"300 K": 174, "600 K": 185, "900 K": 185}, "gap_of_these_bands_eV": 0.2}, "structure": {"cell": {"a": 6.023, "c": 10.624}, "sites": [["Rb", "2b", 0, 0, 0.25], ["Rb", "4f", "1/3", "2/3", 0.5818], ["As", "2c", "1/3", "2/3", 0.25]], "relaxed_in": "r²SCAN+rVV10", "starting_structure": "a calculated one from the Materials Project"}, "ground_state": {"method": "r²SCAN+rVV10", "program": "dft", "energy_above_hull_meV_per_atom": 0, "magnetic_order": "none"}, "notes_on_the_results": {"notes": ["The undoped crystal's own electrons and holes change the coefficient by 10 μV/K or more up to 10¹⁹ per cm³ at 300 K, up to 10²⁰ at 600 K and up to 10²¹ at 900 K, and the second set's often at heavier doping and lower temperature too. Those values, of which some even have their sign reversed, hang on the gap, and on giving electrons and holes the same relaxation time. r²SCAN usually makes a gap too narrow. HSE06 gives these bands a gap of 0.39 eV.", "The bands have a gap of 0.20 eV, against a gap of 0.20 eV without spin–orbit coupling.", "Within 0.3 eV of their top, the valence bands have maxima at M (3 valleys), at H (2 valleys, 0.04 eV lower), at L (3 valleys, 0.08 eV lower), at M (one valley, 0.28 eV lower) and further off at other points. Valleys with a barrier of under 15 meV between them count as one. Where two bands cross, the interpolation can make the crossing look like a valley.", "The sums count the calculated bands' states within 1.2 eV of the band edges, with BoltzTraP2's limit on the Fermi function's argument (fd._FD_XMAX) set to 60. For the second set, our script finds the mean squared velocity at each energy in bins of 0.005 meV, on up to eight randomly shifted k-meshes.", "BoltzTraP2 interpolated the bands from 135 k-points that symmetry leaves distinct, and misses further points near the edges by about 1 meV. The crystal's lattice planes lie up to 10.6 Å apart, so each k-point near a band edge was put on a line of 16 across the zone, at right angles to those planes. As a check, the sums were repeated with lines of half as many, and with a Fourier series that is smoother from one line to the next, and on a coarser mesh of the interpolated bands, each time with other random shifts. That changes the given tables of Seebeck coefficients and conductivities by 3% or less, with a coefficient's size taken as at least 86 μV/K and at most 500.", "The highest power factor is sought among the dopings of 10¹⁷ to 10²¹ per cm³ that give the coefficient the carriers' own sign, and leave the Fermi level within 0.5 eV of the gap. At 600 and 900 K it is still rising at one of those limits.", "The remaining notes are on the crystal's structure and ground state.", "In r²SCAN+rVV10, a gap as narrow as this crystal's is often half the real one, or less."]}, "run_times": {"this_property": ["r²SCAN single point, 2 runs (8 atoms): 6 s (48 k-points) and 9 s (144 k-points) on 4 vCPUs (AMD EPYC).", "r²SCAN single point with band energies, 2 runs (8 atoms, 75 k-points): 8 s (bands at 18 k-points) and 11 s (bands at 56 k-points) on 4 vCPUs (AMD EPYC).", "r²SCAN+SOC single point with band energies, 3 runs (8 atoms, 75 k-points): from 8 s (bands at 21 k-points) to 16 s (bands at 54 k-points) on 16 vCPUs (AMD EPYC), summing to 33 s.", "r²SCAN+SOC single point with band energies (8 atoms, 75 k-points, bands at 96 k-points): 3.0 min on 4 vCPUs (Intel Xeon).", "BoltzTraP2, band interpolation and Boltzmann transport, 4 runs (8 atoms, 8 bands): from 6 s (99 irreducible k-points) to 19 s (135 irreducible k-points) on 4 vCPUs (AMD EPYC), summing to 40 s.", "BoltzTraP2, band interpolation and search for valleys (8 atoms, 8 bands, 45 irreducible k-points): 2 s on 4 vCPUs (AMD EPYC).", "Together these used 26 vCPU-minutes."]}}